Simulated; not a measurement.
{"formula": "CsPbPdCl6", "space_group": "C2", "property": "relaxed structure and formation energy", "method": {"name": "r²SCAN+rVV10", "program": "dft"}, "notes": ["A learned potential took the relaxation's first steps, and DFT finished it. No distortion of lower symmetry was looked for, except any that an order of spins or orbitals brings, so the crystal may be unstable against one.", "The values with spin–orbit coupling rest on a further run, with no atom moved and the spins started along c. All the others leave it out. In our tests on four compounds of Pb, formation energies lay 0.12 eV per atom below measured enthalpies on average without the coupling, and 0.03 below with it.", "The hull is built from a list of measured and predicted phases of these elements, in the same method. Most of those were relaxed by a learned potential and then loosely by DFT, which in a few left the potential's cell as it was.", "In our tests the cohesive energies of 22 transition metals missed by 0.4 eV per atom on average, and a compound carries its elements' errors in proportion.", "Without spin–orbit coupling, which lowers free atoms of Tl, Pb, Bi and Po, the cohesive energy is too high.", "A label such as Cl1 counts that element's sites, in the structure's order.", "The formation energy is relative to bcc Cs, fcc Pb, fcc Pd (ferromagnetic in r²SCAN+rVV10, unlike the real metal; the moments lower that metal by about 10 meV per Pd atom) and Cl₂ molecules.", "Our list of phases has no other structure of this formula, so none was compared.", "Without a U, the gap in r²SCAN+rVV10 of a compound with moments on an open d shell can be several times too narrow.", "r²SCAN+rVV10 can choose the wrong magnetic order, or give one to a crystal that really has none."], "caution": "Some of these results are doubtful; see the notes after them.", "structure": {"cell": {"a": 7.355, "b": 10.352, "c": 7.73, "beta": 96.18}, "sites": [["Cs", "2a", 0, 0, 0], ["Pb", "2b", 0, 0.6901, 0.5], ["Pd", "2b", 0, 0.301, 0.5], ["Cl", "4c", 0.1647, 0.4594, 0.6624], ["Cl", "4c", 0.1723, 0.1449, 0.6637], ["Cl", "4c", 0.2789, 0.7951, 0.7497]], "relaxed_in": "r²SCAN+rVV10", "before_relaxation": {"source": "a calculated one from the Alexandria database", "space_group": "C2", "cell": {"a": 7.253, "b": 12.119, "c": 7.521, "beta": 91.89}, "sites": [["Cs", "2a", 0, 0, 0], ["Pb", "2b", 0, 0.6745, 0.5], ["Pd", "2b", 0, 0.3294, 0.5], ["Cl", "4c", 0.135, 0.467, 0.6835], ["Cl", "4c", 0.1487, 0.1941, 0.6819], ["Cl", "4c", 0.217, 0.8189, 0.7135]]}}, "values": {"formation_energy_eV_per_atom": -1.251, "energy_above_hull_meV_per_atom": 121, "cohesive_energy_eV_per_atom": 3.05, "band_gap_eV": 0.99, "gap_is_direct": false, "least_direct_gap_eV": 1.04, "density_g_per_cm3": 3.74, "volume_Å3_per_atom": 32.51, "magnetic_order": "ferromagnetic", "kind_of_order_is_decided_in_this_method": false, "net_moment_μB_per_formula_unit": 1.0, "formation_energy_with_spin_orbit_eV_per_atom": -1.218, "band_gap_with_spin_orbit_eV": 0.98, "dimensions_of_bonding": 3, "is_polar": true, "nearest_neighbours_Å": {"Pd–Cl": 2.32, "Pb–Cl": 2.87, "Cs–Cl": 3.37}, "neighbours": {"Cs": "8 Cl at 3.37 to 3.88 Å", "Pb": "6 Cl (2 at 2.87, 2 at 2.88 and 2 at 2.90 Å)", "Pd": "6 Cl (2 at 2.32, 2 at 2.34 and 2 at 2.66 Å)", "Cl1": "1 Pd at 2.32 Å, 1 Pb at 2.90 Å (Pd–Cl–Pb 100°) and 1 Cs at 3.42 Å", "Cl2": "1 Pd at 2.34 Å, 1 Pb at 2.88 Å (Pd–Cl–Pb 95°) and 1 Cs at 3.37 Å", "Cl3": "1 Pd at 2.66 Å, 1 Pb at 2.87 Å (Pd–Cl–Pb 88°) and 2 Cs at 3.65 and 3.88 Å"}, "shortest_distances_of_other_pairs_Å": {"Pb–Pd": 3.85}, "lowest_mixture_of_other_formulas": [{"formula": "Cs2PdCl6", "space_group": "Fm-3m", "share_of_atoms": 0.5, "formation_energy_eV_per_atom": -1.532, "structure_is_from": "the Materials Project"}, {"formula": "PbCl2", "space_group": "Pnma", "share_of_atoms": 0.333, "formation_energy_eV_per_atom": -1.464, "structure_is_from": "the Materials Project"}, {"formula": "PdCl2", "space_group": "P2_1/c", "share_of_atoms": 0.167, "formation_energy_eV_per_atom": -0.712, "structure_is_from": "the Materials Project"}], "energy_above_that_mixture_meV_per_atom": 121}, "notes_on_the_results": {"notes": ["Another state ties with parallel spins, which are shown by convention.", "The lowest orders that were compared lie within 1 meV per magnetic atom of each other, so in this method the crystal would order only below about 10 K, if at all, unless other pairs of spins couple more strongly.", "The crystal's relaxation moved far from the starting structure.", "Through its 6 Cl, Pb shares edges with 3 Pd. Through its 6 Cl, Pd shares edges with 3 Pb. That count leaves out Cs.", "The magnetic order is undecided, since the lowest states are too close to rank with confidence.", "The band gap runs from the top of the valence bands at Γ in the majority spin to the bottom of the conduction bands at a point near k = (0.48, 0, −0.38) in the other. The least direct gap within one spin lies at a point near k = (0.03, 0.56, 0.48). Here k is in the reciprocal axes of the conventional cell."], "on_the_method": {"known_error": "On compounds with a large volume per atom in our tests, it missed measured formation enthalpies by 0.06 eV per atom and volumes by 1.7% on average. Its competing phases and elements may have used any of our builds. Put on one zero, their energies agreed within 0.13 meV per atom in nine of ten, but about one magnetic run in fifty ended in another state."}}, "run_times": {"relaxation_and_ground_state": ["The learned potential PET-MAD, first guess at the structure, which DFT may not use (9 atoms): 17 s on 4 vCPUs (AMD EPYC).", "r²SCAN+rVV10 single point, 7 runs (9 atoms): from 13 s (32 k-points, light settings) to 33 s (32 k-points, spin-polarised) on 4 vCPUs (Intel Xeon), summing to 2.2 min.", "r²SCAN+rVV10 single point, 15 runs (spin-polarised): from 6 s (9 atoms, 96 k-points, light settings) to 51 s (18 atoms, 90 k-points) on 16 vCPUs, summing to 4.6 min.", "r²SCAN+rVV10 relaxation, 2 runs (9 atoms, 32 k-points, spin-polarised): 5 s (2 steps) and 30 s (9 steps) on 16 vCPUs.", "r²SCAN+rVV10 single point with band energies, 4 runs (9 atoms, spin-polarised): from 7 s (45 k-points, bands at 19 k-points) to 41 s (180 k-points, bands at 149 k-points) on 16 vCPUs, summing to 1.7 min.", "r²SCAN+rVV10+SOC single point with band energies (9 atoms, 45 k-points, bands at 19 k-points): 24 s on 16 vCPUs (Intel Xeon).", "Together these used 2.1 vCPU-hours."]}}